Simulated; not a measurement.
{"formula": "RbKHgF6", "space_group": "P3m1", "property": "electric field gradients and quadrupole couplings", "method": {"name": "r²SCAN", "program": "dft", "known_error": "These runs use the DFT code's usual PAW data, as the ground state did."}, "notes": ["The gradients are for atoms at rest. Vzz is the tensor's principal value of largest size. A coupling is the size of eQVzz/h, for the isotope's tabulated quadrupole moment Q (Stone, IAEA, INDC(NDS)-0833, 2021). A site's number counts its element's sites in the structure's order.", "Spin–orbit coupling is left out, which can move the gradients at and beside Hg. In our tests it moved some heavy elements' by next to nothing, and Bi's in Bi₂Se₃ by over half.", "We haven't compared a gradient at Hg with measurement, so the known error doesn't cover it.", "The gradients are those of the magnetic state, whose order, uneven filling of the orbitals or slight distortion can give a site a gradient or an asymmetry that the structure's symmetry forbids. Where it makes a site's atoms differ, the largest is given. An NQR line leaves out the hyperfine field of that order, which would split it.", "The remaining notes are on the crystal's structure and ground state.", "The gap of a halide in r²SCAN is typically 25 to 35% too narrow, by our tests.", "r²SCAN can choose the wrong magnetic order, or give one to a crystal that really has none."], "values": {"sites": {"Rb": {"Vzz_1e21_V_per_m2": -1.4, "asymmetry": 0.01, "isotope": "87Rb", "quadrupole_coupling_size_MHz": 4.5, "highest_NQR_line_MHz": 2.25}, "K": {"Vzz_1e21_V_per_m2": -0.76, "asymmetry": 0.01, "isotope": "39K", "quadrupole_coupling_size_MHz": 1.1, "highest_NQR_line_MHz": 0.551}, "Hg": {"Vzz_1e21_V_per_m2": 5.86, "asymmetry": 0.03, "Vzz_axis": "along c", "isotope": "201Hg", "quadrupole_coupling_size_MHz": 54.8, "highest_NQR_line_MHz": 27.4}, "F1": {"Vzz_1e21_V_per_m2": 20.8, "asymmetry": 0.02}, "F2": {"Vzz_1e21_V_per_m2": 20.8, "asymmetry": 0.07}}}, "structure": {"cell": {"a": 6.025, "c": 4.679}, "sites": [["Rb", "1a", 0, 0, 0], ["K", "1b", "1/3", "2/3", 0.4429], ["Hg", "1c", "2/3", "1/3", 0.7233], ["F", "3d", 0.4952, 0.5048, 0.9502], ["F", "3d", 0.835, 0.165, 0.4871]], "relaxed_in": "r²SCAN", "starting_structure": "a calculated one from the Alexandria database"}, "ground_state": {"method": "r²SCAN", "program": "dft", "energy_above_hull_meV_per_atom": 3, "magnetic_order": "antiferromagnetic"}, "notes_on_the_results": {"notes": ["The remaining notes are on the crystal's structure and ground state.", "The crystal's relaxation began in space group P3 with 9 atoms in the primitive cell, and ended within 0.03 Å of the higher symmetry of space group P3m1."]}, "run_times": {"this_property": ["r²SCAN single point with electric field gradients (18 atoms, 126 k-points, spin-polarised): 26 s on 16 vCPUs (Intel Xeon)."]}}